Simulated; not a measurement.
{"formula": "CsAuBr3", "space_group": "I4/mmm", "property": "an insulator's gap by GW with its levels iterated, and r²SCAN's screening held", "method": {"name": "evGW₀, starting from the crystal as relaxed in r²SCAN+rVV10", "program": "VASP 6.6.1; our DFT code", "as_run": ["evGW₀, by VASP on top of our DFT code's G₀W₀, on the structure that r²SCAN+rVV10 relaxed in our DFT code, without spin–orbit coupling or phonons. The levels in G are iterated, while the orbitals and the screening stay r²SCAN's."], "by_quantity": ["band gap, least direct gap: evGW₀"], "in_general": "The quasiparticle levels are put back into the Green's function until they reproduce themselves, while the orbitals and the screening stay r²SCAN's. That suits s and p semiconductors, and fails where r²SCAN's bands are poor. Spin–orbit coupling and phonons are left out. On nine simple solids it missed measured gaps, with phonons' effect removed, by 0.1 eV on average and 0.4 at worst. Our DFT code calculates the first step and VASP the further cycles. Our own scripts extrapolate the first step in plane waves and k-points, add the cycles' change, and interpolate onto denser bands."}, "notes": ["evGW₀, by VASP on top of our DFT code's G₀W₀, on the structure that r²SCAN+rVV10 relaxed in our DFT code, without spin–orbit coupling or phonons. The levels in G are iterated, while the orbitals and the screening stay r²SCAN's."], "values": {"band_gap_by_evGW₀_in_eV": 0.88, "least_direct_gap_by_evGW₀_in_eV": 0.94}, "structure": {"cell": {"a": 7.677, "c": 11.26}, "sites": [["Cs", "4d", 0, 0.5, 0.25], ["Au", "2a", 0, 0, 0], ["Au", "2b", 0, 0, 0.5], ["Br", "4e", 0, 0, 0.2174], ["Br", "8h", 0.2704, 0.2704, 0]], "relaxed_in": "r²SCAN+rVV10", "starting_structure": "a calculated one from the Materials Project"}, "notes_on_the_results": {"notes": ["Band gap by evGW₀: 0.88 eV, indirect, from a point near k = (0.4, 0, 0) to a point near k = (0.5, 0, 0.21). At their nearest, the two edges' k-points lie 0.14 Å⁻¹ apart. The least direct gap is 0.94 eV, at a point near k = (0.45, 0, 0.06). Here k is in the reciprocal axes of the conventional cell.", "Between the two edge states r²SCAN gives a gap of 0.43 eV, one step of GW from it gives 0.77 and evGW₀ gives 0.88.", "One step keeps only the share Z of the correction, 0.70 at the top and 0.70 at the bottom, and iterating the levels restores part of the rest.", "Convergence: the first step is our DFT code's, extrapolated in its k-mesh and basis, with a remainder that is fitted to higher cutoffs in small cells. What the cycles add to it is VASP's, on 8 k-points with the screening cut off at 100 eV. The numerical error is about ±0.19 eV, its largest part from the first step's extrapolations."], "on_the_method": {"caveats": ["The numerical error is about ±0.19 eV, its largest part from the first step's extrapolations."], "uncertainty_of_the_calculation": {"band gap": "0.19 eV"}}}, "run_times": {"this_calculation": ["Our DFT code, G₀W₀@r²SCAN quasiparticle energies with their ground state, 4 runs (10 atoms): from 7 s (1 k-point, 803 bands, 100 eV screening cutoff) to 41 s (1 k-point, 1,676 bands, 165 eV screening cutoff) on 4 vCPUs (AMD EPYC), summing to 93 s.", "Our DFT code, G₀W₀@r²SCAN quasiparticle energies with their ground state, 3 runs (10 atoms): from 18 s (3×3×3 k-mesh, 803 bands, 100 eV screening cutoff) to 2.2 min (1 k-point, 3,238 bands, 260 eV screening cutoff) on 16 vCPUs, summing to 4.7 min.", "Our DFT code, G₀W₀@r²SCAN quasiparticle energies with their ground state (10 atoms, 128 k-points, 803 bands, 100 eV screening cutoff): 34 s on 60 vCPUs (AMD EPYC).", "Our DFT code, r²SCAN+rVV10 single point with band energies, 2 runs (10 atoms, 75 k-points): 7 s (bands at 11 k-points) and 9 s (bands at 13 k-points) on 4 vCPUs (AMD EPYC).", "Our DFT code, r²SCAN single point, 2 runs (10 atoms): 5 s (3×3×3 k-mesh) and 8 s (5×5×5 k-mesh) on 4 vCPUs (AMD EPYC).", "Our DFT code, r²SCAN single point with band energies, 5 runs (10 atoms, 75 k-points): from 7 s (bands at 11 k-points) to 13 s (bands at 60 k-points) on 4 vCPUs (AMD EPYC), summing to 48 s.", "Our DFT code, r²SCAN+SOC single point with band energies (10 atoms, 75 k-points, with a search for the band edges over many further k-points): 32 s on 16 vCPUs (AMD EPYC)."]}}